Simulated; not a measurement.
{"formula": "CeAuAl3", "space_group": "I4mm", "property": "a calculation that gave no result", "of": {"calculation": "magnetocrystalline anisotropy", "settings": {"functional": "r2SCAN", "self-consistent": false}}, "method": {"name": "magnetocrystalline anisotropy, for the crystal as relaxed in r²SCAN", "program": "dft"}, "notes": ["The remaining notes are on the crystal's structure and ground state.", "r²SCAN leaves the 4f electron of trivalent Ce at the Fermi level, which can make an insulator a metal. A partly filled 4f shell has several states in r²SCAN, and a calculation can end in one that is up to 0.1 eV per atom above the lowest.", "r²SCAN can give a metal moments that are too large, or that the real one lacks, and can choose the wrong order."], "caution": "The crystal's structure or ground state is in some doubt; see the notes after the results.", "structure": {"cell": {"a": 4.314, "c": 10.947}, "sites": [["Ce", "2a", 0, 0, 0], ["Au", "2a", 0, 0, 0.3615], ["Al", "2a", 0, 0, 0.5886], ["Al", "4b", 0, 0.5, 0.2373]], "relaxed_in": "r²SCAN", "starting_structure": "a calculated one from the Materials Project"}, "ground_state": {"method": "r²SCAN", "program": "dft", "energy_above_hull_meV_per_atom": 0, "magnetic_order": "antiferromagnetic", "kind_of_order_is_decided_in_this_method": false}, "notes_on_the_results": {"notes": ["The anisotropy is not settled, since the spins' response to spin–orbit coupling could not be solved.", "The remaining notes are on the crystal's structure and ground state.", "The magnetic order is undecided, since the lowest states are too close to rank with confidence.", "Spin–orbit coupling takes the ground state's density of states at the Fermi level from 0.28 to 0.77 per eV per atom. So large a change may come from a sharp peak, and is then unreliable."]}, "run_times": {"this_calculation": ["r²SCAN single point with force-theorem magnetic anisotropy, stopped by an error (10 atoms, 216 k-points, spin-polarised): 83 s on 16 vCPUs (AMD EPYC)."]}}